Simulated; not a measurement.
{"formula": "RuP4", "space_group": "P-1", "property": "relaxed structure and formation energy", "method": {"name": "r²SCAN", "program": "dft", "known_error": "On compounds other than oxides and halides in our tests, it missed measured formation enthalpies by 0.06 eV per atom and volumes by 1.6% on average. Its competing phases and elements may have used one too. Put on one zero, their energies agreed within 0.13 meV per atom in nine of ten, but about one magnetic run in fifty ended in another state."}, "notes": ["A learned potential took the relaxation's first steps, and DFT finished it. No distortion of lower symmetry was looked for, except any that an order of spins or orbitals brings, so the crystal may be unstable against one.", "The hull is built from a list of measured and predicted phases of these elements, in the same method. Most of those were relaxed by a learned potential and then loosely by DFT, which in a few left the potential's cell as it was.", "In our tests the cohesive energies of 22 transition metals missed by 0.4 eV per atom on average, and a compound carries its elements' errors in proportion.", "A label such as Ru1 counts that element's sites, in the structure's order.", "The formation energy is relative to hcp Ru and black P (measured enthalpies usually start from red P or else from white P, which lies higher).", "The gap in r²SCAN is typically 20 to 30% too narrow, by our tests."], "values": {"formation_energy_eV_per_atom": -0.53, "energy_above_hull_meV_per_atom": 0, "cohesive_energy_eV_per_atom": 4.5, "band_gap_eV": 1.31, "gap_is_direct": false, "least_direct_gap_eV": 1.5, "density_g_per_cm3": 4.79, "volume_Å3_per_atom": 15.61, "magnetic_order": "none", "dimensions_of_bonding": 3, "is_polar": false, "nearest_neighbours_Å": {"P–P": 2.16, "Ru–P": 2.32}, "neighbours": {"Ru1 and Ru2": "6 P at 2.32 to 2.42 Å [RuP₆ octahedron, angles 78 to 99°]", "P1, P2 and P3": "2 P at 2.16 to 2.24 Å and 2 Ru at 2.32 to 2.42 Å", "P4, P5 and P6": "3 P at 2.16 to 2.30 Å and 1 Ru at 2.34 to 2.39 Å"}, "shortest_distances_of_other_pairs_Å": {"Ru–Ru": 3.64}, "lowest_mixture_of_other_formulas": [{"formula": "RuP3", "space_group": "P-1", "share_of_atoms": 0.8, "formation_energy_eV_per_atom": -0.606, "structure_is_from": "the Materials Project"}, {"formula": "P", "share_of_atoms": 0.2}], "energy_above_that_mixture_meV_per_atom": -45}, "measured": ["Measured at an unlisted temperature: a = 4.713 Å, b = 7.145 Å, c = 7.519 Å, α = 111.08°, β = 90.35° and γ = 100.48° (Braun and Jeitschko, Zeitschrift für anorganische und allgemeine Chemie 445, 157, 1978; COD 1534314). The relaxed volume is 1.1% larger. In the measured cell, the relaxed fractional coordinates put every atom within 0.05 Å of its measured place.", "Measured: band gap 0.64 eV (h, triclinic, powder, 400 to 550 K, thermal gap, twice the resistivity activation energy, resistivity vs temperature).", "Measured: density 4.84 g/cm³ (h (triclinic), 298 K, X-ray density).", "Measured: volume 15.44 Å³/atom (diffraction)."], "structure": {"cell": {"a": 4.732, "b": 7.17, "c": 7.548, "alpha": 111.1, "beta": 90.37, "gamma": 100.52}, "sites": [["Ru", "1a", 0, 0, 0], ["Ru", "2i", 0.0587, 0.6265, 0.3291], ["P", "2i", 0.1787, 0.1616, 0.7849], ["P", "2i", 0.2059, 0.7042, 0.8759], ["P", "2i", 0.273, 0.4272, 0.4508], ["P", "2i", 0.3409, 0.914, 0.5625], ["P", "2i", 0.3912, 0.1691, 0.2316], ["P", "2i", 0.4016, 0.6317, 0.0993]], "relaxed_in": "r²SCAN", "before_relaxation": {"source": "a measured one from the Crystallography Open Database", "space_group": "P-1", "cell": {"a": 4.713, "b": 7.145, "c": 7.519, "alpha": 111.08, "beta": 90.35, "gamma": 100.48}, "sites": [["Ru", "1a", 0, 0, 0], ["Ru", "2i", 0.0583, 0.6206, 0.3286], ["P", "2i", 0.178, 0.1622, 0.7852], ["P", "2i", 0.2048, 0.7039, 0.8751], ["P", "2i", 0.2729, 0.4271, 0.4511], ["P", "2i", 0.3405, 0.9144, 0.563], ["P", "2i", 0.3914, 0.1679, 0.2315], ["P", "2i", 0.4021, 0.6317, 0.099]]}}, "notes_on_the_results": {"notes": ["Through its 6 P, Ru1 shares corners with 4 Ru (Ru–P–Ru 124 to 127°). Through its 6 P, Ru2 shares an edge with 1 Ru, and corners with 2 Ru (Ru–P–Ru 124 to 127°).", "Another structure of this formula, in space group P2_1/c, lies 10 meV per atom above the crystal.", "The relaxed crystal is itself among the listed phases, one from the Materials Project, and the Materials Project or the COD lists a sample in its space group.", "No moments survive from a start with parallel spins.", "The band gap is indirect, from a point near k = (−0.23, 0.37, 0.23) to a point near k = (−0.18, 0.06, 0.36). At their nearest, the two edges' k-points lie 0.28 Å⁻¹ apart. The least direct gap lies at a point near k = (−0.22, 0.3, 0.22). Here k is in the reciprocal axes of the conventional cell."]}, "run_times": {"relaxation_and_ground_state": ["r²SCAN single point, 2 runs (15 atoms): 6 s (180 k-points) and 9 s (45 k-points, spin-polarised) on 16 vCPUs.", "r²SCAN relaxation (15 atoms, 45 k-points, 6 steps): 5 s on 16 vCPUs (AMD EPYC).", "r²SCAN single point with band energies, 3 runs (15 atoms, 45 k-points): from 6 s (bands at 162 k-points) to 9 s (bands at 46 k-points) on 16 vCPUs, summing to 23 s.", "r²SCAN single point with band energies (15 atoms, 45 k-points, bands at 15 k-points): 9 s on 4 vCPUs (Intel Xeon).", "Together these used 12 vCPU-minutes."]}}